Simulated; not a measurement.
{"material": "amorphous Ta₃₉Ti₃₃Zr₂₈ oxide", "family": "optical oxide films and glasses", "design": {"base": "Ta", "second": "Ti", "second_percent": 33, "third": "Zr", "third_percent": 28, "fourth": null, "fourth_percent": 0}, "nominal_atomic_percent": {"O": 68.7, "Ta": 12.21, "Ti": 10.33, "Zr": 8.76}, "method": "One cell of this glass, which learned potentials quenched from the melt and DFT then relaxed. One cell's values scatter about the glass's. Springs kept the hot anions from pairing. So fast a quench leaves more disorder than a real glass has, and the composition may really crystallise or unmix. VASP then calculated the cells in r²SCAN+rVV10 at one k-point, without spin. A learned potential proposes how the ions follow a strain or a field, and directions in which it slides are pinned. That can leave one cell's modulus a fifth too high. The moduli are Voigt's averages, an upper bound. Neighbours are counted within 1.32 times the cation's usual distance to its three nearest anions, and their means are over the cations. The mean bond length averages each kind of bond's median. The formation energy is from the elements' crystals and molecules, with no correction. The electrons' responses are plain r²SCAN's. The spectrum is of independent electrons on a finer mesh, with the empty bands raised by HSE06's shift. Tauc's line is fitted where α is 30,000 to 200,000 per cm, and no gap is given where it ends well below the cells' lowest transitions. The index is at 633 nm, from ε∞ in a finite field, with that spectrum's dispersion.", "check_against_measurements": {"summary": "Against measurements on dense films and bulk glasses of oxides and oxynitrides, this method's mean error, and its root-mean-square error in a change, were: density 1% low and 5% (45 cases); Young's modulus 18% low and 21% (29 cases); index 1% high and 3% (34 cases); dielectric constant κ 3% low and 37% (76 cases); Tauc gap 13% low and 23% (31 cases, and 1 with no value). Over amorphous materials of all sorts, they were 1% high and 2% for 50 bond lengths, and 1% high and 13% for 53 coordination numbers. No formation energy or thermal conductivity was compared.", "properties": {"density": {"bar": "met", "least_change_taken_as_resolved": "12%"}, "Young's modulus": {"bar": "missed, with an error in a change of 21% (23% among films), against a bar of 11% and 64% for predicting no change", "least_change_taken_as_resolved": "26%"}, "refractive index": {"bar": "missed, with an error in a change of 4.1% among films, against a bar of 3.5% and 19% for predicting no change", "least_change_taken_as_resolved": "7%"}, "dielectric constant κ": {"bar": "missed, with an error in a change of 37% (45% among films), against a bar of 15% and 90% for predicting no change", "least_change_taken_as_resolved": "57%"}, "Tauc gap": {"bar": "missed, with an error in a change of 23%, against a bar of 9% and 39% for predicting no change", "least_change_taken_as_resolved": "26%"}, "mean bond length": {"bar": "missed, with an error in a change of 2.7% among films, against a bar of 2% and 22% for predicting no change", "least_change_taken_as_resolved": "4%"}, "mean coordination number": {"bar": "missed, with an error in a change of 13% (15% among films), against a bar of 10% and 69% for predicting no change", "least_change_taken_as_resolved": "17%"}}}, "atoms_in_the_cell": {"O": 68, "Ta": 12, "Ti": 10, "Zr": 9}, "density_g_per_cm3": 6.328, "youngs_modulus_gpa": 148.339, "mean_coordination": 6.032, "mean_bond_length_angstrom": 2.032, "formation_energy_ev_per_atom": -3.303, "static_dielectric_constant": 25.61, "refractive_index": 2.281, "tauc_gap_ev": 4.219, "bulk_modulus_gpa": 115.414, "shear_modulus_gpa": 57.684, "electronic_dielectric_constant": 4.963, "hse06_gap_between_levels_at_gamma_ev": 4.18, "failures": [], "structure_from_the_learned_potential": {"cubic_cell_side_angstrom": 10.66, "positions_angstrom": {"O": [[1.698, 9.509, 3.037], [10.061, 3.274, 5.274], [5.105, 5.77, 7.986], [6.523, 9.917, 5.506], [4.916, 7.067, 3.562], [5.451, 3.206, 7.354], [8.493, 10.31, 2.019], [9.006, 0.212, 9.648], [9.838, 0.699, 6.579], [2.053, 4.059, 6.141], [7.565, 7.909, 3.692], [5.362, 0.353, 8.855], [0.301, 5.893, 9.311], [6.856, 9.072, 0.08], [9.249, 2.883, 10.075], [5.923, 4.697, 2.885], [5.992, 9.341, 2.437], [9.934, 9.543, 4.243], [0.884, 1.184, 4.157], [2.755, 1.947, 7.537], [2.764, 4.151, 8.885], [0.419, 3.411, 8.192], [5.54, 2.553, 4.925], [7.913, 6.273, 7.887], [6.662, 1.014, 0.457], [10.459, 5.631, 6.625], [2.636, 6.47, 8.097], [6.551, 6.897, 1.253], [4.449, 4.667, 5.048], [3.257, 0.516, 2.206], [0.64, 1.057, 8.984], [2.781, 5.645, 3.033], [8.406, 3.591, 7.347], [7.109, 4.986, 5.748], [3.999, 9.313, 4.335], [7.606, 1.307, 4.116], [5.701, 7.299, 5.837], [6.974, 4.402, 9.658], [0.93, 3.653, 3.055], [9.293, 8.034, 9.821], [4.374, 0.838, 6.18], [5.006, 4.777, 0.226], [0.742, 0.013, 0.939], [7.517, 1.165, 7.828], [7.462, 9.061, 8.129], [2.533, 5.775, 0.333], [3.086, 2.403, 4.484], [0.72, 7.205, 3.99], [4.049, 8.996, 7.522], [5.672, 1.996, 2.506], [0.914, 8.172, 0.428], [3.283, 1.641, 10.007], [9.561, 1.903, 2.232], [1.165, 3.19, 0.368], [8.692, 5.499, 0.578], [9.083, 5.642, 4.208], [4.315, 9.991, 0.352], [3.403, 8.141, 1.667], [4.528, 7.403, 9.966], [9.292, 8.03, 5.988], [9.385, 7.753, 2.04], [1.741, 10.053, 5.928], [2.94, 7.147, 5.593], [7.716, 3.405, 1.661], [0.3, 5.394, 1.469], [10.553, 8.969, 7.858], [2.241, 9.778, 9.639], [3.567, 3.202, 1.85]], "Ta": [[10.557, 9.778, 6.103], [1.247, 5.042, 7.669], [10.37, 6.749, 0.185], [6.828, 5.019, 0.915], [5.838, 8.682, 4.266], [9.567, 7.441, 4.058], [3.827, 5.61, 9.668], [7.117, 10.51, 9.39], [4.112, 7.281, 6.982], [2.147, 4.519, 1.748], [6.786, 4.616, 7.827], [7.611, 1.468, 2.277]], "Ti": [[3.908, 2.815, 6.326], [5.79, 5.675, 4.556], [5.061, 8.323, 0.744], [9.088, 4.673, 5.818], [1.108, 3.016, 4.678], [2.488, 9.704, 1.096], [8.749, 7.844, 7.921], [4.712, 3.318, 3.481], [1.742, 2.513, 9.389], [7.7, 8.578, 1.778]], "Zr": [[2.719, 7.616, 3.628], [4.57, 1.332, 0.871], [10.53, 0.102, 2.719], [2.821, 0.296, 4.35], [9.439, 1.949, 8.34], [9.803, 3.635, 1.071], [6.493, 1.149, 6.006], [0.181, 9.756, 9.774], [3.483, 0.161, 8.291]]}}, "structure_relaxed_by_dft": {"cubic_cell_side_angstrom": 10.616, "positions_angstrom": {"O": [[1.685, 9.458, 3.021], [9.991, 3.234, 5.219], [5.08, 5.699, 7.951], [6.485, 9.885, 5.53], [4.911, 7.034, 3.56], [5.447, 3.138, 7.303], [8.474, 10.264, 1.995], [8.97, 0.199, 9.588], [9.783, 0.692, 6.557], [2.03, 4.069, 6.096], [7.559, 7.907, 3.676], [5.311, 0.344, 8.747], [0.293, 5.862, 9.268], [6.831, 9.041, 0.074], [9.244, 2.852, 10.062], [5.901, 4.689, 2.879], [5.976, 9.315, 2.427], [9.901, 9.488, 4.229], [0.894, 1.177, 4.173], [2.731, 1.963, 7.482], [2.753, 4.147, 8.836], [0.419, 3.399, 8.144], [5.512, 2.565, 4.876], [7.859, 6.24, 7.879], [6.631, 1.018, 0.435], [10.386, 5.616, 6.576], [2.622, 6.462, 8.075], [6.515, 6.878, 1.248], [4.415, 4.665, 5.063], [3.249, 0.507, 2.212], [0.671, 1.027, 8.921], [2.803, 5.57, 3.062], [8.384, 3.571, 7.32], [7.067, 4.945, 5.748], [3.993, 9.27, 4.307], [7.554, 1.281, 4.118], [5.708, 7.269, 5.822], [6.958, 4.356, 9.643], [0.894, 3.6, 3.0], [9.246, 7.999, 9.798], [4.311, 0.846, 6.075], [4.973, 4.739, 0.238], [0.749, 0.041, 0.927], [7.48, 1.189, 7.822], [7.406, 9.023, 8.098], [2.517, 5.779, 0.344], [3.068, 2.444, 4.442], [0.736, 7.154, 3.981], [4.045, 8.973, 7.452], [5.647, 1.999, 2.486], [0.924, 8.153, 0.454], [3.255, 1.617, 9.946], [9.521, 1.889, 2.255], [1.18, 3.208, 0.35], [8.665, 5.468, 0.601], [9.0, 5.6, 4.158], [4.31, 9.951, 0.347], [3.404, 8.088, 1.648], [4.522, 7.391, 9.872], [9.246, 7.982, 5.966], [9.361, 7.71, 2.022], [1.766, 10.026, 5.958], [2.936, 7.113, 5.573], [7.683, 3.384, 1.674], [0.311, 5.39, 1.492], [10.511, 8.904, 7.826], [2.245, 9.708, 9.609], [3.545, 3.159, 1.826]], "Ta": [[10.524, 9.733, 6.084], [1.22, 5.055, 7.646], [10.325, 6.734, 0.208], [6.801, 4.991, 0.927], [5.832, 8.656, 4.275], [9.53, 7.396, 4.044], [3.812, 5.601, 9.633], [7.059, 10.501, 9.34], [4.112, 7.242, 6.965], [2.141, 4.5, 1.736], [6.762, 4.571, 7.809], [7.574, 1.448, 2.276]], "Ti": [[3.868, 2.851, 6.284], [5.765, 5.644, 4.548], [5.056, 8.293, 0.722], [9.035, 4.636, 5.771], [1.096, 3.016, 4.653], [2.472, 9.65, 1.086], [8.69, 7.814, 7.893], [4.67, 3.312, 3.453], [1.739, 2.514, 9.336], [7.67, 8.551, 1.755]], "Zr": [[2.724, 7.567, 3.611], [4.537, 1.339, 0.861], [10.505, 0.097, 2.717], [2.844, 0.31, 4.355], [9.413, 1.944, 8.312], [9.776, 3.618, 1.111], [6.446, 1.174, 5.994], [0.176, 9.722, 9.739], [3.414, 0.143, 8.208]]}}, "run_times": ["melt and quench on the learned potential PET-MAD-S 1.6 (with VASP's single points, to correct its pressure), 6 runs (96 to 99 atoms): 7,359 to 8,006 s each on 4 vCPUs (AMD EPYC).", "r²SCAN+rVV10 relaxation in VASP, 6 runs (96 to 99 atoms): 507 to 3,713 s each on 16 vCPUs (AMD EPYC).", "r²SCAN response to a field in VASP, 4 runs (99 atoms): 1,929 to 2,267 s each on 16 vCPUs (AMD EPYC).", "r²SCAN+rVV10 force constants in VASP, 4 runs (99 atoms): 800 to 965 s each on 16 vCPUs (AMD EPYC).", "r²SCAN+rVV10 elastic constants in VASP, 6 runs (96 to 99 atoms): 901 to 1,432 s each on 16 vCPUs (AMD EPYC).", "HSE06 levels in VASP, 4 runs (99 atoms): 171 to 311 s each on 16 vCPUs (AMD EPYC, Intel Xeon).", "r²SCAN optical spectrum in VASP, 4 runs (99 atoms): 910 to 1,138 s each on 16 vCPUs (AMD EPYC)."]}